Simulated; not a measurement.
{"formula": "PbSe", "space_group": "Cmcm", "property": "point defect", "of": {"defect": "Se vacancy"}, "method": {"name": "r²SCAN+rVV10 supercell at one k-point, searched from several starting structures in PBEsol, corrected for its size, and set against HSE06's band edges", "program": "VASP 6.6.1, with our DFT code for the band edges and the permittivity, and pydefect 0.10.1 for the correction", "known_error": "Seven anion vacancies' levels were 0.6 eV from measured ones on average; formation energies were 0.5 eV off for Schottky and Frenkel pairs, nearly all in halides, and a like calculation of neutral oxygen vacancies was 0.8 eV off."}, "notes": ["The remaining notes are on the crystal's structure and ground state.", "A real form can lie above another if it is made at high pressure or temperature. DFT can also misrank two forms, as r²SCAN puts rutile above anatase, and hcp Co above bcc.", "Without spin–orbit coupling, the gap in r²SCAN+rVV10 of a compound of Pb, Bi or Po can be far wider than the real one, as it is in PbTe and Bi₂Te₃.", "With spin–orbit coupling a gap in r²SCAN+rVV10 is usually too narrow, so it needn't be nearer the real one than the gap without."], "caution": "Some of these results are doubtful; see the notes after them.", "structure": {"cell": {"a": 4.276, "b": 11.998, "c": 4.431}, "sites": [["Pb", "4c", 0, 0.1284, 0.25], ["Se", "4c", 0, 0.3624, 0.25]], "relaxed_in": "r²SCAN+rVV10", "starting_structure": "a calculated one from the Materials Project"}, "values": {"host_band_gap_eV": 1.33, "stable_charges": [2, 0], "further_charges_may_be_stable": true, "transition_levels": [{"charges": "+2/0", "above_valence_band_eV": 0.85, "below_conduction_band_eV": 0.48}], "formation_energy_with_fermi_level_at_valence_band_top_eV": {"+2": -0.67, "+1": 0.19, "0": 1.03}, "formation_energy_with_fermi_level_in_mid_gap_eV": 0.66, "growth_for_these_energies": {"favours_the_defect": "most", "chemical_potentials_from_elements_at_0_K_eV": {"Se": -1.27}, "in_equilibrium_with": ["elemental Pb"]}, "opposite_growth": {"chemical_potentials_from_elements_at_0_K_eV": {"Se": 0.0}, "in_equilibrium_with": ["elemental Se"], "adds_to_formation_energy_eV": 1.27}, "capture_of_a_carrier": {"charge_before": 0, "captures": "hole", "zero_phonon_line_eV": 0.84, "relaxation_energy_eV": 0.29, "mean_phonon_energy_meV": 11, "huang_rhys_factor": 26.5, "classical_barrier_to_nonradiative_capture_eV": 0.26, "emission_peak_if_radiative_eV": 0.55, "emission_width_at_300_K_eV": 0.29}}, "ground_state": {"method": "r²SCAN+rVV10", "program": "our DFT code", "energy_above_hull_meV_per_atom": 35, "magnetic_order": "none"}, "notes_on_the_results": {"notes": ["Charges from +2 to 0 were calculated, in a supercell of 48 atoms whose images lie 12.0 Å apart. There, at one mean-value k-point, away from Γ, VASP relaxed seven defect structures with PBEsol, and then, with r²SCAN+rVV10, the best at each charge that the defect held. A relaxation stops, often at its first step in the second functional, once it is predicted to gain under 4 meV more in the first or 8 meV in the second, and that gain is counted. One that runs out of steps may have up to 50 meV left. The size correction (after Kumagai and Oba) uses a static permittivity taken as 18 to over 200 by axis. In our DFT code's perturbation theory with r²SCAN a polar vibration is too near zero in frequency to fix the permittivity, and that vibration is taken as real and very soft.", "Aligned by the mean electrostatic potential, HSE06's valence-band top lies 0.13 eV below r²SCAN+rVV10's, and its conduction-band bottom 0.05 eV above r²SCAN+rVV10's, whose gap is 1.15 eV with the supercell's settings. These values leave out spin–orbit coupling, which narrows the ground state's gap by 0.47 eV. Unless it is said below, a deep level stays put while those edges move, so its depth changes by that edge's shift.", "The level (+2/0) takes more than one electron at once, but there the charge +1 lies 0.01 eV higher, so near that a negative U isn't shown.", "At a charge of +2, its 5 nearest Pb (at first 2.81 to 3.08 Å away) move by 0.1 to 0.5 Å outwards. At a charge of 0, its 5 nearest Pb (at first 2.81 to 3.08 Å away) move by up to 0.4 Å inwards.", "At a charge of 0 the defect can capture a hole from the valence-band top, which frees 0.84 eV. The atoms then move, by 6.0 amu^½ Å in mass-weighted distance, and give 0.29 eV to phonons, so the emission peaks at 0.55 eV. Of that relaxation, 0.09 eV is the correction for the cell's size, mostly for the ions' polarisation beyond it. The motion and its forces are only those within the cell. By the forces that set off that motion, the phonons' mean energy is 11 meV, and so the Huang–Rhys factor is 27. That makes the band 0.13 eV wide at half its height in the cold, and 0.29 eV at 300 K. The two states' parabolas cross 0.26 eV up, which is the classical barrier to capture without light. Any error in HSE06's gap passes into these energies. This capture is at the level (+1/0), 0.84 eV above the valence-band top and 0.49 eV below the conduction-band bottom. That isn't among the levels above, since the state at a charge of +1 misses being stable by 0.01 eV where it comes nearest. In that state, with one unpaired electron and 46% of the atoms' spin on one Pb, its 5 nearest Pb (at first 2.81 to 3.08 Å away) move by up to 0.1 Å outwards and 0.2 Å inwards. Stiff modes rule the phonons' mean energy, so the Huang–Rhys factor is a lower bound. In our tests in GaN, this method's emission peaks were 0.15 to 0.9 eV too low.", "No run was made at a negative charge, since the search stops where PBEsol shows no level of the defect's own for more electrons, so such a state isn't ruled out.", "With the Fermi level less than 0.34 eV above the valence-band top its energy is below zero, so it would form until it had pushed the Fermi level back.", "The remaining notes are on the crystal's structure and ground state.", "The crystal lies 35 meV per atom above another structure of this formula, a measured one (COD 9011360) in space group Fm-3m."]}, "run_times": {"this_property": ["Our DFT code, r²SCAN single point, 2 runs (4 atoms): 4 s (72 k-points) and 9 s (420 k-points) on 4 vCPUs (Intel Xeon 6975P-C).", "Our DFT code, r²SCAN single point with band energies, 3 runs (4 atoms): from 5 s (72 k-points, bands at 40 k-points) to 11 s (72 k-points, bands at 104 k-points) on 4 vCPUs, summing to 24 s.", "Our DFT code, HSE06 single point with band energies (4 atoms, 144 k-points, bands at 8 k-points): 1.8 min on 16 vCPUs (Intel Xeon).", "Our DFT code, r²SCAN DFPT Γ-point phonons, permittivity and Born charges with their ground state (4 atoms, 200 k-points, 1,890-point k-mesh for the density and further k-points of its own for the field's response): 3.3 min on 16 vCPUs (Intel Xeon).", "Our DFT code, r²SCAN DFPT Γ-point phonons with their ground state (4 atoms, 864 k-points): 37 s on 16 vCPUs (AMD EPYC).", "pydefect, finite-size charge corrections, 8 runs: 3 to 4 s each on 4 vCPUs (AMD EPYC), summing to 25 s.", "Its runs, timed or not, include those on the perfect crystal, and any on an element, but not those behind its hull of competing phases."]}}